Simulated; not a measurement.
{"formula": "Na4MnGe2Se6", "space_group": "C2", "property": "magnetic ordering temperature, exchange couplings and magnons", "method": {"name": "r²SCAN fit to collinear orders' energies, with a classical Monte Carlo", "program": "The DFT code and UppASD 6.0.2", "known_error": "On insulators in our tests, it came within a quarter of the measured ordering temperature for 8 of 17, and was mostly too high."}, "notes": ["These values belong to the calculated collinear order, which may well not be the real one, and another order would have others.", "The couplings are from the energies of collinear orders, with the relaxed crystal held. 10 runs were made, in cells of up to 26 atoms. The k-meshes have 18 to 24 points.", "They are fitted to E = −Σ J e·e over pairs of unit vectors, so a positive J favours parallel spins. There are 5 couplings, out to 9.2 Å, which take in those of longer bonds. They have as many terms as there are energies, so nothing tests the fit.", "The model leaves out anisotropy, which can hold a collinear order against a small gain.", "The Curie–Weiss temperature is much rougher than an ordering temperature, and can have the wrong sign where couplings compete.", "A coupling's neighbours are the number of such pairs that an atom of its first site has, on average.", "With the same couplings, quantum spins S would have mean-field and Curie–Weiss temperatures (S + 1)/S times as large as these classical ones.", "For Cr, Mn, Fe and Ni, r²SCAN's couplings are about 1.2 to 2.2 times too strong (judging by Alaei et al., arXiv:2504.15764). Classical spins order too low, which partly hides that in the temperature.", "The remaining notes are on the crystal's structure and ground state.", "r²SCAN can choose the wrong magnetic order, or give one to a crystal that really has none."], "caution": "Some of these results are doubtful; see the notes after them.", "values": {"neel_temperature_K": null, "mean_field_temperature_K": null, "curie_weiss_temperature_K": -7.3, "model_keeps_the_order": false, "magnon_bandwidth_meV": null, "mean_spins_with_what_they_induce_μB": {"Mn": 5.0}, "chief_couplings": [{"pair": "Mn–Mn", "distance_Å": 7.1, "neighbours": 2, "spins": "parallel", "J_meV": -0.07}, {"pair": "Mn–Mn", "distance_Å": 7.12, "neighbours": 4, "spins": "half opposed", "J_meV": 0.01}, {"pair": "Mn–Mn", "distance_Å": 7.73, "neighbours": 2, "spins": "opposed", "J_meV": -0.54}, {"pair": "Mn–Mn", "distance_Å": 8.85, "neighbours": 2, "spins": "opposed", "J_meV": -0.19}, {"pair": "Mn–Mn", "distance_Å": 9.23, "neighbours": 4, "spins": "half opposed", "J_meV": -0.08}]}, "structure": {"cell": {"a": 7.733, "b": 11.965, "c": 7.097, "beta": 106.82}, "sites": [["Na", "2a", 0, 0, 0], ["Na", "2a", 0, 0.3099, 0], ["Na", "2a", 0, 0.6755, 0], ["Na", "2b", 0, 0.8466, 0.5], ["Mn", "2b", 0, 0.4846, 0.5], ["Ge", "4c", 0.1629, 0.1617, 0.5562], ["Se", "4c", 0.2246, 0.5037, 0.2511], ["Se", "4c", 0.2282, 0.65, 0.7205], ["Se", "4c", 0.2316, 0.3322, 0.734]], "relaxed_in": "r²SCAN", "starting_structure": "a guess, made by putting other elements into another crystal's structure, and relaxing or resizing it with learned potentials"}, "ground_state": {"method": "r²SCAN", "program": "dft", "energy_above_hull_meV_per_atom": 2, "magnetic_order": "antiferromagnetic"}, "notes_on_the_results": {"notes": ["All of one atom's couplings add up to: Mn +1.33 meV. In such a sum each counts as positive where it favours this order. In the model, parallel spins lie 1.6 meV per spin above this order, with the structure held.", "Cooled in UppASD, the model ends in a spiral or canted state, 0.09 meV per spin below this order. That gain is 12.3% of the cooled state's energy. In that state the Mn–Mn pairs at 8.85 Å that are opposed in this order have a mean cosine of −0.57, and the Mn–Mn pairs at 9.23 Å that are parallel in this order have a mean cosine of −0.85.", "In a classical Monte Carlo (UppASD) the cooled state orders at 3.3 K, against 5.9 K in mean field. Since that state isn't the collinear order that was calculated, neither of its temperatures is given as a value. The order's stiffness depends on distant couplings, which stand in for all longer ones, so the Monte Carlo's figure is rough.", "The remaining notes are on the crystal's structure and ground state.", "The spins lie 7.1 Å or more apart and hardly couple, so they would be paramagnetic at all but the lowest temperatures.", "Without a U, the gap in r²SCAN of a compound with moments on an open d shell can be several times too narrow."]}, "run_times": {"this_property": ["r²SCAN single point, 10 runs (26 atoms, spin-polarised): from 13 s (18 k-points) to 34 s (20 k-points) on 16 vCPUs, summing to 3.5 min.", "UppASD, classical Heisenberg Monte Carlo temperature scan with the model's ground state (2 spins and 14 couplings per cell, supercells of some thousands of spins): 22 s on 16 vCPUs (Intel Xeon).", "Together these used 62 vCPU-minutes."]}}